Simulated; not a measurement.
{"formula": "Ge7Si9", "space_group": "Pm", "property": "band gap under pressure", "method": {"name": "r²SCAN, from cells of slightly less and more volume with the shape and atoms relaxed, at 0 K", "program": "dft", "known_error": "In our tests of r²SCAN on nine mostly stiff crystals without moments, the gap's dE/d ln V was on average 1.0 eV from the measured one and its dE/dP 7 meV per GPa, though a soft crystal's error per GPa can be many times that."}, "values": {"gap_slope_with_pressure_meV_per_GPa": -18.0, "gap_slope_with_log_volume_eV": 1.55, "least_direct_gap_slope_with_log_volume_eV": 1.47, "hydrostatic_bulk_modulus_GPa": 86.1}, "structure": {"cell": {"a": 11.069, "b": 3.915, "c": 15.656, "beta": 90}, "sites": [["Ge", "1a", 0, 0, 0], ["Ge", "1a", 0.0033, 0, 0.4967], ["Ge", "1a", 0.0076, 0, 0.2487], ["Ge", "1a", 0.1261, 0, 0.6267], ["Ge", "1a", 0.1308, 0, 0.8733], ["Ge", "1a", 0.4998, 0, 0.4986], ["Ge", "1a", 0.6266, 0, 0.6267], ["Ge", "1a", 0.6306, 0, 0.3724], ["Ge", "1b", 0.253, 0.5, 0.1226], ["Ge", "1b", 0.2568, 0.5, 0.6262], ["Ge", "1b", 0.3813, 0.5, 0.2502], ["Ge", "1b", 0.3837, 0.5, 0.9964], ["Ge", "1b", 0.7574, 0.5, 0.625], ["Ge", "1b", 0.8768, 0.5, 0.2483], ["Si", "1a", 0.1286, 0, 0.1228], ["Si", "1a", 0.1329, 0, 0.3737], ["Si", "1a", 0.5038, 0, 0.7532], ["Si", "1a", 0.5066, 0, 0.2467], ["Si", "1a", 0.5094, 0, 0.9981], ["Si", "1a", 0.6292, 0, 0.123], ["Si", "1a", 0.6314, 0, 0.8745], ["Si", "1a", 1.0005, 0, 0.7511], ["Si", "1b", 0.2536, 0.5, 0.3751], ["Si", "1b", 0.2565, 0.5, 0.8725], ["Si", "1b", 0.3753, 0.5, 0.4983], ["Si", "1b", 0.3824, 0.5, 0.7516], ["Si", "1b", 0.751, 0.5, 0.1225], ["Si", "1b", 0.7534, 0.5, 0.874], ["Si", "1b", 0.7551, 0.5, 0.3749], ["Si", "1b", 0.8739, 0.5, 0.9989], ["Si", "1b", 0.8781, 0.5, 0.4972], ["Si", "1b", 0.8799, 0.5, 0.7521]], "relaxed_in": "r²SCAN", "starting_structure": "a calculated one from the Open Quantum Materials Database"}, "ground_state": {"method": "r²SCAN", "program": "dft", "energy_above_hull_meV_per_atom": 9, "band_gap_eV": 0.66, "magnetic_order": "none"}, "notes_on_the_results": {"notes": ["With 2% less and more volume (steps of 0.02 in ln V), and the shape and atoms relaxed, the pressure changes by +1.80 and −1.64 GPa, which is a bulk modulus of 86.1 GPa. Each 1% of volume changes a by 0.33%, b by 0.34% and c by 0.34%, and the angles too.", "The r²SCAN gap changes by −32 meV when squeezed and by +30 meV when stretched, so dE/d ln V is 1.55 eV and dE/dP is −18.0 meV per GPa.", "The least direct gap changes by −30 meV when squeezed and by +28 meV when stretched, so its dE/d ln V is 1.47 eV and its dE/dP is −17.0 meV per GPa.", "The remaining notes are on the crystal's structure and ground state.", "At its size, the gap in r²SCAN is typically 20 to 40% too narrow, by our tests, and can be under half the real one."]}, "run_times": {"this_property": ["r²SCAN relaxation in a fixed cell, 7 runs (32 atoms, 60 k-points): from 25 s (1 step) to 1.7 min (4 steps) on 16 vCPUs (AMD EPYC), summing to 7.4 min.", "r²SCAN single point with band energies, 3 runs (32 atoms, 36 k-points, bands at 52 k-points): 46 to 57 s each on 16 vCPUs (AMD EPYC), summing to 2.5 min.", "Together these used 2.7 vCPU-hours."]}}